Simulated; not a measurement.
{"formula": "Ag6V2O5(AsO4)2", "space_group": "C2/c", "property": "orbital make-up of the electronic states", "method": {"name": "r²SCAN, with Löwdin's projections of the states", "program": "our DFT code", "known_error": "In our tests on 61 crystals, our DFT code and VASP agreed within 0.05 eV on a centre and 1 point on a share nine times in ten, but another choice of orbitals often changes a share by 10 to 60% of itself, and typically moves a centre by 0.1 eV, or by 0.3 for an early metal's d and 0.7 for a metal's p."}, "notes": ["Our DFT code projects the states on free atoms' orbitals, made orthogonal by Löwdin's method, and our own script averages over energy, so counts and shares are approximate.", "A shell's centre is the mean energy of the middle 80% of its filled states, over all its element's atoms, and its marks are the means around their 10% and 90% points. Its count includes its share of the bonds, so a formally empty shell has one too.", "What a shell has below the lowest energy that is counted, as in the 2s bands of N, O and F, is left out, so its count can be short.", "Energies are from the valence-band top, and states are counted down to −12 eV, or −17 for As 4s. A shell may have gaps between its marks, so its centre is a mean and needn't be a level. Weight in a distant band can pull a mark far out, and the centre too.", "The shares of the highest filled and the lowest empty state are means over any states that are degenerate with them. Those within 0.3 eV can differ, since a flatter band nearby can outweigh that state.", "The rest of the states lies in shells that aren't named, such as most elements' outer s, or in no orbital, as between the atoms. Most metals' empty p shells aren't projected on, so their neighbours' counts and shares take in part of that weight.", "The remaining notes are on the crystal's structure and ground state.", "r²SCAN puts Cu's and Ag's filled d levels too high, so such a compound's gap is typically 0.8 to 1.5 eV too narrow, and can close."], "values": {"filled_shells": {"Ag 4d": {"electrons_per_atom": 9.9, "centre_eV": -1.8, "lower_mark_eV": -3.7, "upper_mark_eV": -0.7}, "V 3d": {"electrons_per_atom": 2.9, "centre_eV": -4.22, "lower_mark_eV": -5.8, "upper_mark_eV": -1.4}, "As 4s": {"electrons_per_atom": 0.5, "centre_eV": -9.64, "lower_mark_eV": -9.7, "upper_mark_eV": -7.7}, "As 4p": {"electrons_per_atom": 1.2, "centre_eV": -6.04, "lower_mark_eV": -6.6, "upper_mark_eV": -2.8}, "O 2p": {"electrons_per_atom": 4.9, "centre_eV": -3.73, "lower_mark_eV": -6.3, "upper_mark_eV": -1.2}}, "shares_within_0.3_eV_of_the_valence_band_top_percent": {"Ag 4d": 59, "O 2p": 35, "V 3d": 2, "the rest": 4}, "shares_within_0.3_eV_of_the_conduction_band_bottom_percent": {"V 3d": 69, "O 2p": 18, "Ag 4d": 2, "As 4s": 1, "the rest": 10}, "shares_of_the_highest_filled_state_percent": {"Ag 4d": 58, "O 2p": 36, "V 3d": 2, "As 4p": 1, "the rest": 4}, "shares_of_the_lowest_empty_state_percent": {"V 3d": 69, "O 2p": 14, "As 4s": 2, "Ag 4d": 2, "the rest": 12}}, "structure": {"cell": {"a": 18.804, "b": 5.377, "c": 12.987, "beta": 112.18}, "sites": [["Ag", "8f", 0.0014, 0.0222, 0.3887], ["Ag", "8f", 0.2002, 0.019, 0.457], ["Ag", "8f", 0.2069, 0.0181, 0.2021], ["V", "8f", 0.0912, 0.465, 0.7704], ["As", "8f", 0.1203, 0.5003, 0.5386], ["O", "4e", 0, 0.3753, 0.25], ["O", "8f", 0.0676, 0.4118, 0.1136], ["O", "8f", 0.0881, 0.3419, 0.9159], ["O", "8f", 0.1028, 0.1706, 0.7386], ["O", "8f", 0.1154, 0.1886, 0.5193], ["O", "8f", 0.1741, 0.3873, 0.3245], ["O", "8f", 0.2119, 0.4017, 0.1084]], "relaxed_in": "r²SCAN", "starting_structure": "a calculated one from the Materials Project"}, "ground_state": {"method": "r²SCAN", "program": "our DFT code", "energy_above_hull_meV_per_atom": 4, "magnetic_order": "none"}, "run_times": {"this_property": ["Our DFT code, r²SCAN single point with density of states (46 atoms, 75 k-points, 605-point k-mesh for the density of states): 5.0 min on 16 vCPUs (AMD EPYC)."]}}